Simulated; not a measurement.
{"formula": "Sr5Zn6", "space_group": "Cmmm", "property": "relaxed structure and formation energy", "method": {"name": "r²SCAN", "program": "dft", "known_error": "On alloys and other crystals with few anions or none in our tests, it missed measured formation enthalpies by 0.05 eV per atom and volumes by 1.5% on average. Its competing phases and elements may have used one too. Put on one zero, their energies agreed within 0.13 meV per atom in nine of ten, but about one magnetic run in fifty ended in another state."}, "notes": ["A learned potential took the relaxation's first steps, and DFT finished it. No distortion of lower symmetry was looked for, except any that an order of spins or orbitals brings, so the crystal may be unstable against one.", "The hull is built from a list of measured and predicted phases of these elements, in the same method. Most of those were relaxed by a learned potential and then loosely by DFT, which in a few left the potential's cell as it was.", "The states at the Fermi level are averaged over about 0.1 eV.", "A label such as Sr1 counts that element's sites, in the structure's order.", "The formation energy is relative to fcc Sr (ferromagnetic in r²SCAN, unlike the real metal; the moments lower it by about 8 meV per atom) and hcp Zn.", "Our list of phases has no other structure of this formula, so none was compared."], "values": {"formation_energy_eV_per_atom": -0.207, "energy_above_hull_meV_per_atom": 6, "cohesive_energy_eV_per_atom": 1.83, "band_gap_eV": 0.0, "states_at_fermi_level_per_eV_per_atom": 0.84, "unenhanced_sommerfeld_coefficient_mJ_per_K2_per_mol_of_atoms": 1.98, "density_g_per_cm3": 4.22, "volume_Å3_per_atom": 29.7, "magnetic_order": "none", "dimensions_of_bonding": 3, "is_polar": false, "nearest_neighbours_Å": {"Zn–Zn": 2.51, "Sr–Zn": 3.24}, "neighbours": {"Sr1": "12 Zn (4 at 3.41 and 8 at 3.46 Å)", "Sr2": "7 Zn (2 at 3.24, 4 at 3.39 and 1 at 3.65 Å) and 6 Sr (4 at 4.12 and 2 at 4.24 Å)", "Sr3": "7 Zn (2 at 3.26, 4 at 3.40 and 1 at 3.59 Å) and 6 Sr at 4.12 Å", "Zn1": "2 Zn at 2.62 Å (123° apart) and 7 Sr (2 at 3.26, 4 at 3.40 and 1 at 3.65 Å)", "Zn2": "2 Zn at 2.63 Å (122° apart) and 7 Sr (4 at 3.39, 2 at 3.41 and 1 at 3.59 Å)", "Zn3": "3 Zn (1 at 2.51 and 2 at 2.63 Å) and 6 Sr (2 at 3.24 and 4 at 3.46 Å)"}, "lowest_mixture_of_other_formulas": [{"formula": "SrZn", "space_group": "Pnma", "share_of_atoms": 0.727, "formation_energy_eV_per_atom": -0.201, "structure_is_from": "the Materials Project"}, {"formula": "SrZn2", "space_group": "Imma", "share_of_atoms": 0.273, "formation_energy_eV_per_atom": -0.246, "structure_is_from": "the Materials Project"}], "energy_above_that_mixture_meV_per_atom": 6}, "structure": {"cell": {"a": 4.59, "b": 31.399, "c": 4.534}, "sites": [["Sr", "2a", 0, 0, 0], ["Sr", "4i", 0, 0.3864, 0], ["Sr", "4j", 0, 0.1954, 0.5], ["Zn", "4i", 0, 0.27, 0], ["Zn", "4j", 0, 0.081, 0.5], ["Zn", "4j", 0, 0.46, 0.5]], "relaxed_in": "r²SCAN", "before_relaxation": {"source": "a calculated one from the Alexandria database", "space_group": "Cmmm", "cell": {"a": 4.584, "b": 32.231, "c": 4.508}, "sites": [["Sr", "2a", 0, 0, 0], ["Sr", "4i", 0, 0.386, 0], ["Sr", "4j", 0, 0.1952, 0.5], ["Zn", "4i", 0, 0.2715, 0], ["Zn", "4j", 0, 0.0823, 0.5], ["Zn", "4j", 0, 0.46, 0.5]]}}, "notes_on_the_results": {"notes": ["The relaxed crystal is itself among the listed phases, one from Alexandria.", "No lower state came from starting with parallel or opposed spins. The first, coarse run had moments, which died in the relaxation."]}, "run_times": {"relaxation_and_ground_state": ["The learned potential PET-MAD, first guess at the structure, which DFT may not use (11 atoms): 12 s on 4 vCPUs (AMD EPYC).", "r²SCAN single point, 12 runs (11 atoms): from 11 s (112 k-points, light settings) to 2.0 min (112 k-points, spin-polarised, light settings) on 4 vCPUs (AMD EPYC), summing to 10 min.", "r²SCAN single point (22 atoms, 98 k-points, spin-polarised, light settings): 52 s on 16 vCPUs (AMD EPYC).", "r²SCAN relaxation (11 atoms, 140 k-points, spin-polarised, 6 steps): 53 s on 16 vCPUs (AMD EPYC).", "r²SCAN single point with band energies (11 atoms, 140 k-points, bands at 166 k-points): 20 s on 16 vCPUs (AMD EPYC).", "Together these used 76 vCPU-minutes."]}}